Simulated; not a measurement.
{"step": "Al(C2H5)2(Cp)* → Al(C2H5)(Cp)* + C2H5*", "abbreviations": {"Cp": "cyclopentadienyl, C5H5"}, "face": "CoAl(110)", "about": "Part of a network of reactions for the thermal atomic layer deposition of CoAl on itself. The slab was cut from the crystal at rev-vdW-DF2's lattice (a = 2.839 Å), and is 6.2 Å thick, with its lowest 50% of atoms held and Al and Co outermost. It's the face that NiAl and RhAl have lowest in rev-vdW-DF2, and its surface energy is 5% above that of CoAl's own lowest, (210), at the middle of the film's range of chemical potentials. In rev-vdW-DF2's tests of this slab with Cl, CO and an adatom, a finer k-mesh than the energies' moved an energy of adsorption by up to 0.02 eV (0.8%), a wider cell (where the site was the same) by 0.006 eV (0.3%), and more held layers by 0.04 eV (1.9%), where the percentages are of those energies' mean size. The clean slab has no moment in rev-vdW-DF2, but r²SCAN+rVV10 has a magnetic state that is 41 meV an atom lower, which isn't used.", "method": "Plane-wave PAW DFT in our DFT code. rev-vdW-DF2 made the structures and vibrations, from starts that learned potentials proposed, and r²SCAN+rVV10, optB88-vdW and RPBE are single points on those structures. optB88-vdW is close kin to rev-vdW-DF2, so their agreement shows little, and RPBE has no dispersion, so it binds large fragments too weakly. A star marks what is adsorbed. Each fragment is alone in its cell on a clean face, where a film that grows is crowded and rough. Energies are electronic, with no zero-point energy unless they say so. The slab is Al56Co56, with its lowest 56 atoms held, in a cell of 1.60 nm² by 25 Å, with a dipole correction. Its k-mesh is 2×2 shifted for structures and 2×2 shifted for energies, which are extrapolated from a Gaussian smearing of 0.2 eV. Each energy had a search for lower electronic states. rev-vdW-DF2's also tested for a magnet, and the other methods have spin only where it found one. Wavenumbers are with the slab held still, so by the reduced mass the stretch of a bond to one of its atoms is too low, by up to about half where that atom is much the lighter. Reactants and products are each at their lowest found, and apart, from runs that aren't among those timed here. Free molecules and solids were relaxed in rev-vdW-DF2 too, in cells and meshes of their own, and each method has one cutoff for them and the slab. Atoms count as bonded within 1.22 times the sum of their covalent radii plus 0.1 Å, and hollows of different stacking aren't told apart.", "search": "The learned potential PET-MAD began 18 scans and 40 guesses with the bonds half made, and refined the lowest, which it also tried at 24 other places. Another learned potential climbed from 32 copies of the lowest tops. DFT tried 2 of the lowest paths, and a lower one may exist. Moves between sites and conformers are taken to be faster than the step. One calculator jumped between all these structures, which is the likely cause of any warning on its trajectory's energy.", "known_errors": ["Against 15 barriers of small molecules on Ru, Rh, Ir and NiAl, derived from measurements (three are those of functionals that match molecular beams, one of them RPBE), the mean absolute error was 0.41 eV (46% of the mean size) in rev-vdW-DF2, 0.50 (55%) in r²SCAN+rVV10, 0.35 (39%) in optB88-vdW and 0.16 (18%) in RPBE. On average rev-vdW-DF2 put the 7 from the gas 0.56 eV (77%) too low, the 5 splittings on the surface 0.29 eV (31%) too low and the 3 recombinations 0.28 eV (22%) too high. In rev-vdW-DF2, 29 differences between them of over 0.2 eV (0.87 on average) were 58% off, and 86% had the right sign. So rev-vdW-DF2 missed our pass mark (0.2 eV and 25%, with differences under 50% off and 85% right in sign). RPBE met it. Trends between faces are barely tested. No measured case had a halogen, a precursor or a large ligand, or was on Mo or a silicide.", "In all 26 whole reactions that were checked against tabulated enthalpies (of metal halides, carbonyls and RuO₄), all four methods put the way from the gaseous precursor to the film too far uphill, by a mean 1.6 to 1.9 eV a molecule (47% to 57% of the mean size). Their spread doesn't show this error, and how it's shared among the steps is unknown.", "A random 162 steps were searched again on PET-MAD alone, about three times as hard and from another seed. In rev-vdW-DF2 its top was over 0.1 eV lower (about 14% of a typical barrier) in 24, and that much higher in 11. Only 10 of the lower ones were converged saddles that lead to the products, and those were at most 0.5 eV lower.", "As a test of the program alone, VASP made r²SCAN+rVV10 single points on the same structures for 1099 steps of smaller fragments without spin. Its barriers differed from our DFT code's by a mean 0.004 eV (0.6% of their mean size), and by at most 0.03."], "outcome": "The top is a saddle that was converged on DFT's forces, with a negative curvature along its mode. DFT relaxations from its two sides gave the structures before and after it. Those could stop at 0.05 eV/Å, so either may be a shelf and no true minimum.", "top_above_the_reactants_eV": {"rev-vdW-DF2": -0.03, "r²SCAN+rVV10": -0.02, "optB88-vdW": -0.01, "RPBE": 0.02, "range": "0.05 eV, of values near zero (0.02 eV without RPBE)"}, "top_above_the_free_molecule_eV": {"rev-vdW-DF2": -3.1, "r²SCAN+rVV10": -3.63, "optB88-vdW": -2.82, "RPBE": -0.86, "range": "2.77 eV, 106% of their mean size (0.81 eV without RPBE)", "signs": "agree"}, "reaction_energy_eV": {"rev-vdW-DF2": -0.33, "r²SCAN+rVV10": -0.44, "optB88-vdW": -0.26, "RPBE": -0.37, "range": "0.18 eV, 51% of their mean size (0.18 eV without RPBE)", "signs": "agree"}, "rates": {"about": "By transition-state theory, at kT/h over the highest in free energy of the top and the two sides, with no tunnelling, diffusion or count of equivalent paths. Where two fragments meet, a constant is per site, and is to be multiplied by both coverages. The adsorbate's atoms vibrate harmonically on a rigid slab, with imaginary modes and those under 50 cm⁻¹ raised to that, which understates the entropy of what is loosely bound.", "°C": [200, 300, 400], "forward": {"rev-vdW-DF2_zero_point_change_to_the_top_eV": -0.03, "rev-vdW-DF2_prefactor_over_the_top_at_300_°C_per_s": "3.3e+12", "log10_rate_constant_per_s": {"rev-vdW-DF2": [13.0, 13.0, 12.9], "r²SCAN+rVV10": [13.0, 12.9, 12.9], "optB88-vdW": [12.9, 12.9, 12.8], "RPBE": [12.5, 12.5, 12.6], "range": [0.5, 0.5, 0.3], "range_without_RPBE": [0.1, 0.1, 0.1]}}, "backward": {"rev-vdW-DF2_zero_point_change_to_the_top_eV": 0.04, "rev-vdW-DF2_prefactor_over_the_top_at_300_°C_per_s": "1.3e+12", "log10_rate_constant_per_s": {"rev-vdW-DF2": [8.4, 9.1, 9.5], "r²SCAN+rVV10": [7.3, 8.2, 8.7], "optB88-vdW": [9.1, 9.6, 10.0], "RPBE": [7.6, 8.3, 8.9], "range": [1.8, 1.4, 1.3], "range_without_RPBE": [1.8, 1.4, 1.3]}}, "from_the_gas": {"about": "Of an ideal gas that is trapped at every collision, and then either leaves or takes this step, on 15 sites a nm².", "collisions_per_site_and_s_at_10_Pa": [6600.0, 6000.0, 5500.0], "log10_chance_per_collision": {"rev-vdW-DF2": [0.0, 0.0, 0.0], "r²SCAN+rVV10": [0.0, 0.0, 0.0], "optB88-vdW": [0.0, 0.0, 0.0], "RPBE": [0.0, -0.7, -1.7], "range": [0.0, 0.7, 1.7], "range_without_RPBE": [0.0, 0.0, 0.0]}}}, "in_rev-vdW-DF2": {"apart": {"Al(C2H5)2(Cp)*": "Al to 2 Al and 2 Co; C to 1 Co (×3); C to 1 Al; C to 1 Al and 1 Co (×2)", "Al(C2H5)(Cp)*": "Al to 2 Al and 2 Co; C to 1 Al and 1 Co (×2); C to 1 Co (×2); C to 1 Al", "C2H5*": "C to 1 Al and 2 Co"}, "along_the_path": {"before": {"eV_against_the_top_on_the_structures_mesh": -0.02, "parting_Al1–C2_Å": 2.28, "bonded": "Al to 2 Al and 2 Co; C to 1 Co (×3); C to 1 Al; C to 1 Al and 1 Co (×2)"}, "top": {"eV_against_the_top_on_the_structures_mesh": 0.0, "parting_Al1–C2_Å": 2.46, "bonded": "Al to 2 Al and 2 Co; C to 1 Co (×3); C to 1 Al; C to 1 Al and 1 Co (×2)"}, "after": {"eV_against_the_top_on_the_structures_mesh": -0.18, "parting_Al1–C2_Å": 3.1, "bonded": "Al to 2 Al and 2 Co; C to 2 Co; H to 1 Co; C to 1 Co (×2); C to 1 Al; C to 1 Al and 1 Co (×2)"}}, "at_the_top": {"bonds_to_the_slab_Å": {"Al1–Co(s)": [2.41, 2.48], "Al1–Al(s)": [2.56, 2.97], "C2–Co(s)": [2.11], "C16–Co(s)": [2.07], "C18–Al(s)": [2.26], "C20–Co(s)": [2.07], "C22–Co(s)": [2.09], "C22–Al(s)": [2.46], "C24–Co(s)": [2.08], "C24–Al(s)": [2.46]}, "own_bonds_Å": {"Al1–C2": 2.46, "C2–C5": 1.54, "Al1–C9": 1.98, "C9–C12": 1.54, "Al1–C18": 2.19, "C16–C18": 1.52, "C18–C20": 1.52, "C20–C22": 1.45, "C16–C24": 1.45, "C22–C24": 1.5}, "bader_charge_e": -0.66, "bader_charges_e": {"Al1": 1.94, "C2": -0.37, "C5": 0.01, "C9": -0.64, "C12": 0.03, "C16": -0.19, "C18": -0.7, "C20": -0.19, "C22": -0.26, "C24": -0.26}, "work_function_eV": {"clean": 5.01, "with_it": 4.36}, "d_band_centre_of_the_bonded_atoms_when_clean_eV": -0.72, "largest_move_of_a_slab_atom_Å": 0.23, "wavenumbers_cm-1": "88i 59 80 100 113 122 142 165 185 193 218 231 234 238 268 281 308 355 369 391 521 541 564 599 619 724 734 832 837 849 891 902 912 915 936 939 945 951 958 969 975 1028 1033 1144 1156 1163 1180 1207 1215 1242 1291 1313 1361 1368 1374 1391 1420 1434 1444 1452 2620 2805 2858 2895 2907 2914 2948 2949 2970 2977 2998 3025 3030 3037 3044", "structure_Å": "Al1 0.00 0.00 1.81; C2 1.77 1.71 1.98; H3 2.83 2.06 1.86; H4 1.96 0.83 2.63; C5 1.07 2.79 2.82; H6 1.47 2.81 3.85; H7 1.24 3.80 2.40; H8 -0.02 2.67 2.88; C9 -0.94 0.23 3.55; H10 -0.21 0.52 4.33; H11 -1.64 1.08 3.46; C12 -1.70 -1.03 3.97; H13 -2.44 -1.33 3.20; H14 -1.03 -1.89 4.11; H15 -2.25 -0.89 4.91; C16 2.85 -1.72 1.87; H17 3.49 -0.98 2.37; C18 1.36 -1.68 2.15; H19 1.20 -1.45 3.22; C20 0.92 -3.11 1.88; H21 0.02 -3.47 2.39; C22 2.08 -3.97 1.81; H23 2.11 -4.94 2.31; C24 3.30 -3.09 1.80; H25 4.21 -3.43 2.31; Al(s) -1.21 1.96 -0.05; Al(s) 1.13 -1.32 -0.07; Co(s) 1.17 1.23 0.01; Co(s) -1.21 -0.49 -0.21; Co(s) 3.44 -2.18 -0.06; Co(s) 1.16 -3.80 -0.05; Al(s) 3.49 -4.66 -0.09"}}, "notes": ["Whatever has over nine atoms other than H is in a wider cell than the rest. Each energy is taken against its own cell's clean slab.", "No barrier was sought between the gas and its adsorbed state."], "doubts": ["Some of these results are doubtful; see the notes after them."], "notes_on_the_results": {"doubts": ["Al(C2H5)2(Cp)* has a ring that lies on the slab, and holds its Al by only one carbon, so it's well on the way to splitting.", "Al(C2H5)(Cp)* has a ring that lies on the slab, and holds its Al by only one carbon, so it's well on the way to splitting.", "The top had the program's warning on its electronic state: unconfirmed nonmagnetic state."]}, "run_times": ["a search for a fragment's poses with the learned potential PET-MAD (137 atoms): 1,736 s on 16 vCPUs (AMD EPYC).", "a search for a step's saddles with the learned potential PET-MAD (137 atoms): 1,255 s on 16 vCPUs (Intel Xeon).", "rev-vdW-DF2 search for a saddle and its ends in our DFT code, with the learned potential PET-MAD choosing the steps (137 atoms): 771 s on 16 vCPUs (AMD EPYC).", "rev-vdW-DF2 relaxation of a slab in our DFT code (112 atoms): 90 s on 16 vCPUs (AMD EPYC).", "rev-vdW-DF2 single point on a slab in our DFT code, with a search for lower electronic states, 3 runs (112 to 137 atoms): 39 to 2,638 s each on 16 vCPUs (AMD EPYC).", "r²SCAN+rVV10 single point on a slab in our DFT code, with a search for lower electronic states, 2 runs (112 to 137 atoms): 226 to 229 s each on 16 vCPUs (AMD EPYC).", "optB88-vdW single point on a slab in our DFT code, with a search for lower electronic states, 2 runs (112 to 137 atoms): 59 to 83 s each on 16 vCPUs (AMD EPYC).", "RPBE single point on a slab in our DFT code, with a search for lower electronic states, 2 runs (112 to 137 atoms): 37 to 53 s each on 16 vCPUs (AMD EPYC).", "searches for saddles and their ends with a learned potential, and not DFT (137 atoms): 17 s on one shared H100.", "rev-vdW-DF2 force constants of an adsorbate by finite differences in our DFT code, 5 runs (137 atoms): 956 to 1,482 s each on 16 vCPUs (AMD EPYC)."]}